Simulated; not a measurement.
{"subject": "A step of wet etching: the Si–Si bond of Si(SiH₃)₂F–SiH₃, attacked in water by H₂O₂ with HF, as an oxidant, with 3 further water molecules", "context": "The cluster is a free molecule that stands for one site of silicon, with no lattice to hold it. The etchant is met in mixtures of HF and H₂O₂. Clusters and etchants are crossed systematically, so this needn't be a workable etch, and one step's rate isn't a film's etch rate.", "cluster_smiles": "F[Si:1]([SiH3])([SiH3])[SiH3:2]", "etchant_smiles": "[OH:3][OH:4].F", "numbered_atoms": "1 is the centre, 2 leaves it, and 3 or an atom like it attacks, and parts from 4. Protons on N, O, S and halogens are free to move, so the names are of the starting forms.", "total_charge": 0, "method": {"search": "A learned potential (OrbMol-v2), with a correction for the solvent that we fitted to DFT, searched at random for the complexes, intermediates and saddles, with protons passing directly or by way of the other molecules. It kept only paths on which the named etchant breaks the named bond, though a water may bind the centre too, and which leave the cluster's other bonds whole. So an attack by another of the molecules, on another bond or on a capping group may be faster. Most of that search ran on a quicker network that we taught to copy the potential, which then refined the lowest. All structures are closed shells, so no path by way of radicals, or of the solid's own electrons and holes, was searched.", "structures_and_vibrations": "B3LYP-D4 in PySCF, in a C-PCM continuum of water with SMD's radii (but at least 2 Å for metals), then converged the lowest candidates, followed each saddle downhill to both its ends by relaxations in short steps, and gave the vibrations, by differences of its forces. Its basis is def2-SVP on H to F, and def2-TZVP on heavier atoms without the main groups' f functions, with diffuse functions on N, chalcogens and halogens. Every structure, vibration and energy here is from DFT or beyond. ", "energies": "Final energies are single points by PySCF, in the def2-TZVPD basis with density fitting, in SMD's continuum of water at 25 °C, with SMD18's radii for Br and I and at least 2 Å for each metal. Elements past Kr have def2's scalar-relativistic core potentials, and there is no other relativity, no spin–orbit coupling and no counterpoise correction. The second continuum is C-PCM, with 1.2 times the van der Waals radii (1.32 Å for H, and at least 2.4 Å for metals) and no surface tensions. The values in a vacuum are on the same structures. There most ions with two or more negative charges don't bind their last electrons, which only the basis holds in. CCSD(T) is a composite estimate of its basis limit in a vacuum, with ωB97M-V's solvation energy added: Hartree–Fock in quadruple zeta, MP2's correlation extrapolated from triple and quadruple zeta (both by PySCF), and Psi4's DLPNO-CCSD(T) less its local MP2 in triple zeta, with its normal cut-offs, but for a tight one on pairs and looser ones on triples. The bases are jun-cc-pV(n+d)Z for H, B to F and Al to Cl, cc-pwCVnZ for the d block, and aug-cc-pwCVnZ less its highest diffuse shell for the heavier p block, with core potentials from Cu on. The d block's outer cores and the heavier p block's d shells are correlated, and other cores are frozen. On 14 small reactions of ours, the local approximation was 0.014 eV (0.6% of their mean size) from canonical CCSD(T) on average, and at most 0.04 eV (3%), and bound every complex a little too weakly.", "charges_and_bond_orders": "Charges, Wiberg's bond orders (both in intrinsic atomic orbitals) and frontier levels are ωB97M-V's in SMD. Atoms are numbered by their lines in that point's own structure, and angles are in degrees.", "free_energies": "A free energy adds to each method's energy the zero-point and thermal terms of a rigid rotor and harmonic oscillator, with Grimme's free-rotor entropy for soft modes, at 1 mol/L. Each state is the lowest arrangement that was found for it, with no symmetry number or entropy of conformers, so values are for one bond. Changes of conformer and of hydrogen bonds, the moves of protons away from an intermediate's centre or within the reactants' and products' complexes, and a metal's uptake of water are all taken to be fast.", "barriers_and_rates": "The barrier is the largest rise in free energy along the path, from the separate reactants, their complex, or any intermediate that is reached before that rise's top. B3LYP-D4, with estimated thermal terms, judges which minima off the path are so reached. But where such a minimum seemed deep enough to raise the barrier, and its way in lay within about 30 kJ/mol of that top, ωB97M-V at 25 °C settles it for all methods. Every method's barrier is along the path that is lowest by ωB97M-V, which needn't be its own lowest. Rates are Eyring's, with no tunnelling or recrossing. The continuum is that of pure water at 25 °C at every temperature, which is a rough stand-in for a hot or concentrated bath, and its own entropy is counted in the energy. Bringing molecules together costs a gas's entropy here, so a barrier from the separate reactants probably grows too fast with temperature, by roughly 15 kJ/mol in 100 K, and these rates give no reliable activation energy."}, "known_errors": "These calculations missed their check against measurements, in every method. On 31 measured rates of molecules in water, ωB97M-V's barriers are 13 kJ/mol (17%) off on average, which is over a hundredfold in rate. It orders 49 of 53 clearly different pairs of molecules' rates rightly, but its differences are about as far off as the measured ones are large. Against 19 etch rates of Si, Ge and their compounds, each taken as one site's barrier, it's 27 kJ/mol (30%) off, and orders only 16 of 21 clear pairs rightly, so it doesn't predict selectivities. Its 22 activation energies are 30 kJ/mol (51%) too low on average. No molecule tested an oxidation, fluoride's attack on Si, or any bond of Si or Ge but Si–O, and nothing tested HfO₂, ZrO₂, a low-k film or any III–V compound but AlN. For Si–Si and Si–H bonds, ωB97M-V's barriers are 4 kJ/mol (5%) off on average against five etch rates of silicon, in baths with no oxidant. In our oxidations by peroxides, ωB97M-V is on average 14 kJ/mol (about 12% of the barrier) above CCSD(T) at 100 highest saddles whose O–O is over 1.7 Å, by up to 49, but on average level with it at 292 shorter ones. So a barrier with a long O–O is probably too high, and its choice between two mechanisms with unlike O–O lengths is unreliable. The products' complex is the lowest oxidised form that was found, which may lie further steps beyond the last saddle. In our own tests, three new searches in place of the one, with an earlier and less thorough way of following them up, moved 102 barriers by 4 kJ/mol (6%) on average, 13 of them by over 10, and by at most 26. Converging and vibrating the structures again in a triple-zeta basis on every atom moved 21 smaller cases' barriers by 1.2 kJ/mol (1.4%) on average, and by at most 4. The forces leave out the grid's response. Adding it, on a finer grid, moved 34 structures' free energies by 0.3 kJ/mol on average (0.4% of a typical barrier), and by at most 3.", "separate_reactants": {"about": "The zero of every level is the cluster alone at 1 mol/L, and the etchant together with its waters at 1 mol/L, each in the continuum. That leaves out the coming together of HF and H₂O₂ from a dilute bath, whose free energy is +10 kJ/mol by ωB97M-V at 1 mol/L, from three waters round each.", "cluster": {"centre": "Si2", "centre's_charge": 0.55, "centre's_neighbours": [{"atoms": "Si2–Si5", "group": "SiH₃, which leaves", "length_ang": 2.353, "bond_order": 0.97, "charge": 0.38}, {"atoms": "Si2–F1", "group": "F", "length_ang": 1.655, "bond_order": 0.59, "charge": -0.59, "hydrogen_bonds_accepted": 0, "angle_from_the_leaving_atom": 108}, {"atoms": "Si2–Si3", "group": "SiH₃", "length_ang": 2.353, "bond_order": 0.97, "charge": 0.38, "angle_from_the_leaving_atom": 111}, {"atoms": "Si2–Si4", "group": "SiH₃", "length_ang": 2.353, "bond_order": 0.97, "charge": 0.38, "angle_from_the_leaving_atom": 111}], "highest_filled_eV": -9.659, "lowest_empty_eV": 0.557}, "etchant_with_its_waters": {"molecules": "H₂O₂ + HF + 3 H₂O", "highest_filled_eV": -10.851}}, "mechanism": "oxidation in several steps", "lowest_path_found": [{"point": "the reactants' complex", "molecules": "Si₄H₉F + H₂O₂ + F⁻ + H₃O⁺ + 2 H₂O", "free_energy_at_25_C_kJ_per_mol": {"ωB97M-V": 20.2, "PBE0-D3(BJ)": 27.0, "r²SCAN-D4": 23.3, "LC-ωPBE-D3(BJ)": 21.4}, "energy_without_thermal_terms_by_ωB97M-V_kJ_per_mol": -33.8, "centre": "Si2", "centre's_charge": 0.56, "centre's_neighbours": [{"atoms": "Si2–Si5", "group": "SiH₃, which leaves", "length_ang": 2.346, "bond_order": 0.97, "charge": 0.4}, {"atoms": "Si2–F1", "group": "F", "length_ang": 1.682, "bond_order": 0.53, "charge": -0.62, "hydrogen_bonds_accepted": 0, "angle_from_the_leaving_atom": 104}, {"atoms": "Si2–Si3", "group": "SiH₃", "length_ang": 2.346, "bond_order": 0.97, "charge": 0.39, "angle_from_the_leaving_atom": 115}, {"atoms": "Si2–Si4", "group": "SiH₃", "length_ang": 2.348, "bond_order": 0.97, "charge": 0.39, "angle_from_the_leaving_atom": 114}]}, {"point": "saddle 1", "what": "Between the two ends of its descents, Si2–O7 forms and H22 moves from O7 to O10.", "unstable_mode_per_cm": "237i", "that_mode_mostly_changes": ["O7–H22", "O10–H22"], "free_energy_at_25_C_kJ_per_mol": {"ωB97M-V": 49.0, "PBE0-D3(BJ)": 51.4, "r²SCAN-D4": 43.4, "LC-ωPBE-D3(BJ)": 47.3, "ωB97M-V in C-PCM": 60.6}, "energy_without_thermal_terms_by_ωB97M-V_kJ_per_mol": -2.6, "centre": "Si2", "centre's_charge": 0.56, "centre's_neighbours": [{"atoms": "Si2–Si5", "group": "SiH₃, which leaves", "length_ang": 2.35, "bond_order": 0.96, "charge": 0.38}, {"atoms": "Si2–F1", "group": "F", "length_ang": 1.754, "bond_order": 0.43, "charge": -0.66, "hydrogen_bonds_accepted": 0, "angle_from_the_leaving_atom": 93}, {"atoms": "Si2–Si3", "group": "SiH₃", "length_ang": 2.352, "bond_order": 0.96, "charge": 0.37, "angle_from_the_leaving_atom": 121}, {"atoms": "Si2–Si4", "group": "SiH₃", "length_ang": 2.358, "bond_order": 0.95, "charge": 0.36, "angle_from_the_leaving_atom": 119}, {"atoms": "Si2–O7", "group": "O(O)", "length_ang": 2.078, "bond_order": 0.31, "charge": -0.45, "hydrogen_bonds_accepted": 2, "angle_from_the_leaving_atom": 87}], "other_changing_bonds": [{"atoms": "O7–H22", "length_ang": 1.294, "bond_order": 0.34}, {"atoms": "O10–H22", "length_ang": 1.136, "bond_order": 0.5}]}, {"point": "intermediate 1", "what": "an adduct", "molecules": "Si₄H₁₀O₂F⁻ + HF + H₃O⁺ + 2 H₂O", "free_energy_at_25_C_kJ_per_mol": {"ωB97M-V": 48.0, "PBE0-D3(BJ)": 51.1, "r²SCAN-D4": 44.1, "LC-ωPBE-D3(BJ)": 48.3, "ωB97M-V in C-PCM": 62.3}, "energy_without_thermal_terms_by_ωB97M-V_kJ_per_mol": -6.1, "centre": "Si2", "centre's_charge": 0.55, "centre's_neighbours": [{"atoms": "Si2–Si5", "group": "SiH₃, which leaves", "length_ang": 2.357, "bond_order": 0.95, "charge": 0.36}, {"atoms": "Si2–F1", "group": "F", "length_ang": 1.745, "bond_order": 0.44, "charge": -0.66, "hydrogen_bonds_accepted": 0, "angle_from_the_leaving_atom": 92}, {"atoms": "Si2–Si3", "group": "SiH₃", "length_ang": 2.353, "bond_order": 0.96, "charge": 0.39, "angle_from_the_leaving_atom": 120}, {"atoms": "Si2–Si4", "group": "SiH₃", "length_ang": 2.351, "bond_order": 0.96, "charge": 0.37, "angle_from_the_leaving_atom": 118}, {"atoms": "Si2–O6", "group": "O(O)", "length_ang": 2.121, "bond_order": 0.29, "charge": -0.46, "hydrogen_bonds_accepted": 2, "angle_from_the_leaving_atom": 85}]}, {"point": "saddle 2", "what": "Between the two ends of its descents, Si5–O6 forms, Si2–Si5 breaks, O6–O7 breaks, H23 moves from O10 to F8, H24 moves from F8 to O9 and H29 moves from O9 to O7.", "unstable_mode_per_cm": "456i", "that_mode_mostly_changes": ["O6–O7", "Si5–O6"], "free_energy_at_25_C_kJ_per_mol": {"ωB97M-V": 87.8, "PBE0-D3(BJ)": 83.0, "r²SCAN-D4": 54.3, "LC-ωPBE-D3(BJ)": 106.2, "ωB97M-V in C-PCM": 97.6}, "energy_without_thermal_terms_by_ωB97M-V_kJ_per_mol": 33.8, "centre": "Si2", "centre's_charge": 0.69, "centre's_neighbours": [{"atoms": "Si2–Si5", "group": "SiH₃, which leaves", "length_ang": 2.42, "bond_order": 0.77, "charge": 0.39}, {"atoms": "Si2–F1", "group": "F", "length_ang": 1.763, "bond_order": 0.41, "charge": -0.66, "hydrogen_bonds_accepted": 0, "angle_from_the_leaving_atom": 86}, {"atoms": "Si2–Si3", "group": "SiH₃", "length_ang": 2.354, "bond_order": 0.94, "charge": 0.35, "angle_from_the_leaving_atom": 119}, {"atoms": "Si2–Si4", "group": "SiH₃", "length_ang": 2.353, "bond_order": 0.94, "charge": 0.35, "angle_from_the_leaving_atom": 121}, {"atoms": "Si2–O6", "group": "O(O)", "length_ang": 1.813, "bond_order": 0.51, "charge": -0.52, "hydrogen_bonds_accepted": 1, "angle_from_the_leaving_atom": 75}], "other_changing_bonds": [{"atoms": "Si5–O6", "length_ang": 2.61, "bond_order": 0.14}, {"atoms": "O6–O7", "length_ang": 1.619, "bond_order": 0.77}, {"atoms": "O7–H29", "length_ang": 1.046, "bond_order": 0.61}, {"atoms": "F8–H23", "length_ang": 1.036, "bond_order": 0.53}, {"atoms": "O9–H29", "length_ang": 1.479, "bond_order": 0.22}, {"atoms": "O10–H23", "length_ang": 1.367, "bond_order": 0.29}]}, {"point": "the products' complex", "molecules": "Si₄H₉OF₂⁻ + H₃O⁺ + 3 H₂O", "free_energy_at_25_C_kJ_per_mol": {"ωB97M-V": -501.9, "PBE0-D3(BJ)": -470.4, "r²SCAN-D4": -490.7, "LC-ωPBE-D3(BJ)": -488.8, "ωB97M-V in C-PCM": -492.4}, "energy_without_thermal_terms_by_ωB97M-V_kJ_per_mol": -570.4, "centre": "Si2", "centre's_charge": 1.13, "centre's_neighbours": [{"atoms": "Si2–Si5", "group": "SiH₃(O), which leaves", "length_ang": 3.033, "bond_order": 0, "charge": 1.01}, {"atoms": "Si2–F1", "group": "F", "length_ang": 1.827, "bond_order": 0.38, "charge": -0.61, "hydrogen_bonds_accepted": 2}, {"atoms": "Si2–Si3", "group": "SiH₃", "length_ang": 2.352, "bond_order": 0.92, "charge": 0.33}, {"atoms": "Si2–Si4", "group": "SiH₃", "length_ang": 2.355, "bond_order": 0.92, "charge": 0.32}, {"atoms": "Si2–O7", "group": "O(Si)", "length_ang": 1.709, "bond_order": 0.65, "charge": -0.97, "hydrogen_bonds_accepted": 1}, {"atoms": "Si2–F8", "group": "F", "length_ang": 1.757, "bond_order": 0.44, "charge": -0.65, "hydrogen_bonds_accepted": 0}]}], "barrier": {"at_25_C_kJ_per_mol": {"ωB97M-V": 87.8, "PBE0-D3(BJ)": 83.0, "r²SCAN-D4": 54.3, "LC-ωPBE-D3(BJ)": 106.2, "ωB97M-V in C-PCM": 97.6}, "range_over_the_methods_kJ_per_mol": 51.9, "that_range_as_percent_of_ωB97M-V's_barrier": 59, "by_ωB97M-V_it_runs": "from the separate reactants to saddle 2", "its_parts_by_ωB97M-V_kJ_per_mol": {"energy_in_a_vacuum": 61.6, "the_continuum": -27.8, "zero_point_energy": 0.5, "thermal_enthalpy": 0.4, "minus_T_times_entropy": 53.1}, "the_same_rise_by_the_structures'_B3LYP-D4_kJ_per_mol": 81.3}, "rates": [{"celsius": 25, "barrier_by_ωB97M-V_kJ_per_mol": 87.8, "log10_of_the_rate_per_second_with_1_mol_per_L_of_etchant_with_its_parts_together": {"ωB97M-V": -2.6, "PBE0-D3(BJ)": -1.7, "r²SCAN-D4": 3.3, "LC-ωPBE-D3(BJ)": -5.8, "ωB97M-V in C-PCM": -4.3}}, {"celsius": 80, "barrier_by_ωB97M-V_kJ_per_mol": 98.1, "log10_of_the_rate_per_second_with_1_mol_per_L_of_etchant_with_its_parts_together": {"ωB97M-V": -1.6, "PBE0-D3(BJ)": -0.9, "r²SCAN-D4": 3.3, "LC-ωPBE-D3(BJ)": -4.4, "ωB97M-V in C-PCM": -3.1}}], "net_reaction": {"about": "That bond's reaction with the neutral reagent, between separate molecules in the continuum with no explicit water, each at 1 mol/L but for water, which is pure. The path's own products may differ from these, as by taking up water. Against eight measured equilibria, ωB97M-V's net reactions are 28 kJ/mol (109%) too favourable for the four in which HF replaces a borate's OH, and 6 (47%) off on average for the rest.", "smiles": "F[Si]([SiH3])([SiH3])[SiH3] + OO >> F[Si]([SiH3])([SiH3])O[SiH3] + O", "free_energy_at_25_C_kJ_per_mol": {"ωB97M-V": -517.8, "PBE0-D3(BJ)": -490.4, "r²SCAN-D4": -504.8, "LC-ωPBE-D3(BJ)": -506.5, "CCSD(T)": -526.7, "ωB97M-V in C-PCM": -520.0}, "energy_without_thermal_terms_by_ωB97M-V_kJ_per_mol": -533.5}, "other_saddles_or_held_points": {"about": "These are the structures' own B3LYP-D4 energies, with no thermal terms, above the reactants' complex. None is on the paths above.", "list": [{"between": ["the reactants' complex", "the products' complex"], "is_a_saddle": true, "energy_kJ_per_mol": 67.3, "changing_bonds_ang": ["Si–Si 2.44", "Si–O 1.83", "Si–O 2.95", "Si–O 2.61", "O–O 1.64", "O–H 1.50", "O–H 1.05", "F–H 0.99", "O–H 1.46"]}]}, "starts_in_the_search": 9071, "series": ["Si–SiH₃, with F or SiH₃ on the centre, in which what changes is the number of SiH₃ groups on the centre", "MF with three M′H₃ groups, one of which leaves, in which what changes is the elements M and M′", "Si(SiH₃)₂F–SiH₃ with each etchant"], "structures_ang": {"the separate cluster": ["F -0.665 1.652 -1.387", "Si -0.177 0.442 -0.370", "Si -0.262 -1.583 -1.567", "Si 2.020 0.928 0.317", "Si -1.659 0.408 1.457", "H 0.639 -1.534 -2.748", "H 0.185 -2.668 -0.656", "H -1.647 -1.870 -2.024", "H 2.937 0.975 -0.852", "H 2.462 -0.149 1.241", "H 2.073 2.232 1.028", "H -1.228 -0.676 2.378", "H -1.630 1.705 2.182", "H -3.047 0.138 1.001"], "the reactants' complex": ["F 1.726 3.783 0.437", "Si 0.906 2.316 0.496", "Si 0.382 2.051 2.768", "Si -0.967 2.669 -0.876", "Si 2.447 0.763 -0.349", "O -0.627 -2.538 2.338", "O 0.629 -1.940 1.955", "F -0.242 0.136 0.624", "O -1.433 -1.180 -1.014", "O -1.221 -3.654 -0.128", "O -0.337 -0.849 -3.339", "H 0.829 3.239 3.550", "H -1.084 1.906 2.968", "H 1.056 0.858 3.342", "H -0.930 1.785 -2.071", "H -1.007 4.078 -1.359", "H -2.230 2.403 -0.140", "H 1.909 0.069 -1.549", "H 3.714 1.436 -0.754", "H 2.791 -0.263 0.670", "H -0.879 -3.036 1.523", "H -0.909 -0.591 -0.305", "H 0.339 -1.105 1.496", "H -1.355 -2.144 -0.738", "H -0.994 -1.065 -1.925", "H -2.017 -4.203 -0.220", "H -0.499 -4.179 -0.512", "H 0.624 -0.762 -3.221", "H -0.620 0.020 -3.669"], "saddle 1": ["F 1.284 -2.800 -1.321", "Si 0.968 -1.278 -0.510", "Si 1.611 -0.026 -2.394", "Si -1.306 -1.818 -0.197", "Si 2.503 -1.742 1.208", "O 1.750 1.301 0.576", "O 0.549 0.499 0.482", "F -2.397 2.170 2.038", "O -0.788 0.575 2.865", "O -1.095 2.100 -0.311", "O -2.442 1.145 -2.341", "H 3.093 -0.016 -2.552", "H 1.148 1.387 -2.374", "H 1.055 -0.662 -3.623", "H -1.924 -2.139 -1.514", "H -2.129 -0.763 0.447", "H -1.402 -3.044 0.643", "H 3.905 -1.494 0.768", "H 2.420 -3.185 1.570", "H 2.275 -0.956 2.450", "H 1.845 1.433 1.537", "H -0.323 1.334 0.018", "H -1.725 1.504 2.443", "H -0.226 0.930 3.572", "H -0.196 0.457 2.078", "H -1.633 1.719 -1.078", "H -1.702 2.214 0.460", "H -1.905 0.537 -2.875", "H -3.210 0.618 -2.067"], "intermediate 1": ["F -1.790 2.796 0.809", "Si -0.533 1.601 0.619", "Si 1.238 3.117 0.934", "Si -1.324 0.309 2.418", "Si -1.261 1.057 -1.555", "O 0.950 0.116 0.308", "O 1.951 0.127 1.355", "F 2.321 0.120 -1.689", "O 0.296 -2.333 -0.111", "O 1.580 -2.466 -2.327", "O -2.261 -2.511 -0.427", "H 1.643 3.217 2.364", "H 0.796 4.479 0.521", "H 2.446 2.779 0.137", "H -2.576 -0.394 2.017", "H -1.651 1.164 3.592", "H -0.363 -0.736 2.870", "H -1.031 2.218 -2.460", "H -0.616 -0.131 -2.169", "H -2.729 0.809 -1.518", "H 1.745 0.160 -0.846", "H 1.556 -0.445 2.040", "H 1.976 -1.569 -2.268", "H 0.521 -1.359 0.122", "H -0.713 -2.394 -0.259", "H 2.330 -3.081 -2.325", "H 0.775 -2.495 -1.005", "H -2.552 -2.255 -1.317", "H -2.724 -1.902 0.172"], "saddle 2": ["F -0.218 2.355 2.790", "Si -0.017 1.367 1.344", "Si -0.241 3.246 -0.056", "Si 2.126 0.680 2.032", "Si -1.999 0.183 2.070", "O -0.305 0.092 0.087", "O 0.702 0.130 -1.180", "F -1.829 -2.671 -2.337", "O -0.940 -0.204 -3.069", "O -0.631 -2.646 -0.255", "O 2.007 -2.130 -0.956", "H -0.287 2.924 -1.509", "H -1.497 3.977 0.276", "H 0.880 4.206 0.156", "H 2.016 -0.174 3.250", "H 2.869 -0.109 1.012", "H 2.973 1.849 2.402", "H -3.081 1.206 2.109", "H -2.514 -0.985 1.313", "H -1.733 -0.267 3.465", "H 2.720 -2.073 -0.297", "H 1.229 -0.735 -1.100", "H -1.318 -2.689 -1.436", "H -1.362 -1.077 -2.897", "H -1.659 0.446 -3.024", "H -0.663 -1.700 0.023", "H 0.320 -2.766 -0.472", "H 2.428 -2.447 -1.772", "H 0.027 0.010 -1.970"], "the products' complex": ["F 1.139 0.534 -0.416", "Si 0.969 -0.522 1.065", "Si 1.693 1.222 2.466", "Si 2.356 -2.065 -0.050", "Si -1.792 -1.747 1.332", "O 0.026 2.991 -0.727", "O -0.711 -0.612 0.764", "F 0.792 -1.557 2.473", "O -1.967 1.418 -0.356", "O 0.201 -0.171 -2.899", "O -2.385 0.521 -2.677", "H 1.972 2.511 1.774", "H 2.943 0.819 3.173", "H 0.670 1.489 3.517", "H 1.766 -2.440 -1.368", "H 2.603 -3.325 0.704", "H 3.684 -1.452 -0.336", "H -1.293 -3.118 1.078", "H -3.035 -1.522 0.556", "H -2.083 -1.563 2.771", "H 0.547 0.067 -2.011", "H -1.476 0.657 0.091", "H 0.225 3.604 -0.002", "H -1.258 2.149 -0.485", "H -2.209 1.066 -1.310", "H 0.403 -1.114 -2.996", "H -2.966 -0.256 -2.667", "H 0.651 2.243 -0.615", "H -1.466 0.173 -2.848"]}, "run_times": ["search by a learned potential (OrbMol-v2) plus a model of solvation (29 atoms): 924 s on 32 vCPUs (AMD EPYC).", "convergence of saddles, with the descents to their ends, by B3LYP-D4 in C-PCM water, in PySCF, 3 runs (29 atoms): 1,045 to 1,469 s each on 8 vCPUs (AMD EPYC, Intel Xeon).", "relaxation of the lowest candidates by B3LYP-D4 in C-PCM water, in PySCF, 5 runs (29 atoms): 126 to 727 s each on 8 vCPUs (AMD EPYC).", "vibrations by B3LYP-D4 in C-PCM water, in PySCF, 5 runs (29 atoms): 570 to 859 s each on 32 vCPUs (AMD EPYC, Intel Xeon).", "def2-TZVPD single points in PySCF, in four functionals in SMD water, and in ωB97M-V also in C-PCM and a vacuum, 13 runs (3 to 29 atoms): 18 to 2,378 s each on 4 vCPUs (AMD EPYC, Intel Xeon).", "search by a learned potential (OrbMol-v2) plus a model of solvation, 3 runs (14 to 15 atoms): 19 to 381 s each on 16 vCPUs (AMD EPYC).", "relaxation of the lowest candidates by B3LYP-D4 in C-PCM water, in PySCF, 5 runs (3 to 15 atoms): 17 to 177 s each on 4 vCPUs (AMD EPYC).", "vibrations by B3LYP-D4 in C-PCM water, in PySCF, 2 runs (14 to 15 atoms): 118 to 146 s each on 16 vCPUs (AMD EPYC).", "vibrations by B3LYP-D4 in C-PCM water, in PySCF, 3 runs (3 to 15 atoms): 7 to 336 s each on 4 vCPUs (AMD EPYC).", "search by a learned potential (OrbMol-v2) plus a model of solvation, 2 runs (3 to 4 atoms): 10 to 60 s each on 4 vCPUs (AMD EPYC)."]}